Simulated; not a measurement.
{"formula": "Y4CoGa3", "space_group": "Pmm2", "property": "orbital make-up of the electronic states", "method": {"name": "r²SCAN, with Löwdin's projections of the states", "program": "our DFT code", "known_error": "In our tests on 61 crystals, our DFT code and VASP agreed within 0.05 eV on a centre and 1 point on a share nine times in ten, but another choice of orbitals often changes a share by 10 to 60% of itself, and typically moves a centre by 0.1 eV, or by 0.3 for an early metal's d and 0.7 for a metal's p."}, "notes": ["Our DFT code projects the states on free atoms' orbitals, made orthogonal by Löwdin's method, and our own script averages over energy, so counts and shares are approximate.", "A shell's centre is the mean energy of the middle 80% of its filled states, over all its element's atoms, and its marks are the means around their 10% and 90% points. Its count includes its share of the bonds, so a formally empty shell has one too.", "Energies are from the Fermi level, and states are counted down to −12 eV, or −17 for Y 4d, Ga 4s and Ga 4p. A shell may have gaps between its marks, so its centre is a mean and needn't be a level. Weight in a distant band can pull a mark far out, and the centre too.", "Densities of states are of both spins, and are converged to about 5%, except beside narrow peaks and in dips. Those at the Fermi level are averaged over about 0.1 eV, so beside a steep edge they take in its tail.", "The rest of the states lies in shells that aren't named, such as most elements' outer s, or in no orbital, as between the atoms. Most metals' empty p shells aren't projected on, so their neighbours' counts and shares take in part of that weight.", "The d shell of Y is wide enough to take in part of the neighbours' states, so its weight in the filled states and at the Fermi level can be too high.", "The remaining notes are on the crystal's structure and ground state.", "r²SCAN puts the magnetic metals Cr, Fe and Co too low in energy beside many of their compounds, so one that has been made can seem unstable, most of all where that element is among its competing phases.", "r²SCAN can give a metal moments that are too large, or that the real one lacks, and can choose the wrong order."], "values": {"filled_shells": {"Y 4d": {"electrons_per_atom": 2.0, "centre_eV": -1.56, "lower_mark_eV": -5.2, "upper_mark_eV": -0.2}, "Co 3d": {"electrons_per_atom": 7.8, "centre_eV": -2.03, "lower_mark_eV": -3.1, "upper_mark_eV": -0.8}, "Ga 4s": {"electrons_per_atom": 1.1, "centre_eV": -6.31, "lower_mark_eV": -8.0, "upper_mark_eV": -3.1}, "Ga 4p": {"electrons_per_atom": 2.5, "centre_eV": -1.85, "lower_mark_eV": -4.9, "upper_mark_eV": -0.4}}, "states_at_the_fermi_level_per_eV_per_atom": 0.64, "mean_states_per_eV_per_atom_in_ranges_from_the_fermi_level": {"−1.5 to 0 eV": 0.97, "−0.3 to 0 eV": 0.85, "0 to 0.3 eV": 0.64, "0 to 1.5 eV": 0.75}, "shares_at_the_fermi_level_percent": {"Y 4d": 56, "Ga 4p": 23, "Co 3d": 13, "Ga 4s": 1, "the rest": 8}, "states_at_the_fermi_level_per_eV_per_atom_of_its_element": {"Y 4d": 0.73, "Co 3d": 0.65, "Ga 4s": 0.011, "Ga 4p": 0.39}}, "structure": {"cell": {"a": 4.121, "b": 4.157, "c": 10.808}, "sites": [["Y", "1a", 0, 0, 0], ["Y", "1b", 0, 0.5, 0.2944], ["Y", "1c", 0.5, 0, 0.5168], ["Y", "1d", 0.5, 0.5, 0.7908], ["Co", "1a", 0, 0, 0.7145], ["Ga", "1b", 0, 0.5, 0.5828], ["Ga", "1c", 0.5, 0, 0.2242], ["Ga", "1d", 0.5, 0.5, 0.0795]], "relaxed_in": "r²SCAN", "starting_structure": "a calculated one from the Alexandria database"}, "ground_state": {"method": "r²SCAN", "program": "our DFT code", "energy_above_hull_meV_per_atom": 69, "magnetic_order": "ferromagnetic"}, "notes_on_the_results": {"notes": ["Within 1.5 eV of the Fermi level the density of states, per eV and atom and averaged over about 0.1 eV, is highest (1.19) at −1.25 eV. Within 1.5 eV of the Fermi level it is lowest (0.62) at +0.05 eV."]}, "run_times": {"this_property": ["Our DFT code, r²SCAN single point with density of states (8 atoms, 324 k-points, 1,536-point k-mesh for the density of states, spin-polarised): 1.9 min on 16 vCPUs (AMD EPYC)."]}}